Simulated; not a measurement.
{"formula": "C4H14Br2N2O", "space_group": "C2/c", "property": "effective masses", "method": {"name": "r²SCAN+rVV10 without spin–orbit coupling or phonons, as the bare bands' conductivity masses, averaged over each edge's carriers at 300 K", "program": "The DFT code and BoltzTraP2 26.3.1"}, "notes": ["A carrier's mass is the harmonic mean over directions.", "The distance to the next band is the least at one k-point, among the states within 0.1 eV of the edge.", "Coordinates of k are in the reciprocal axes of the conventional cell.", "The remaining notes are on the crystal's structure and ground state.", "In a crystal of molecules, the gap in r²SCAN+rVV10 was typically 35 to 45% narrower than by G₀W₀ in our tests."], "caution": "Some of these results are doubtful; see the notes after them.", "values": {"electron_mass_mₑ": 0.75, "electron_masses_by_direction_mₑ": {"along b": 0.6, "at 9° from [101]": 0.68, "at 2° from [10−1]": 1.1}, "electron_density_of_states_mass_mₑ": 0.75, "effective_density_of_conduction_states_at_300_K_per_cm3": 1.6e+19, "conduction_bottom_at": "Γ", "distance_to_the_next_conduction_band_eV": 0.29, "hole_mass_mₑ": 4.3, "hole_masses_by_direction_mₑ": {"at 14° from the normal to the ab plane": 1.8, "at 14° from a": 14, "along b": 16}, "hole_density_of_states_mass_mₑ": 8.3, "effective_density_of_valence_states_at_300_K_per_cm3": 5.9e+20, "valence_top_at": "near k = (0.31, 0, −0.18)", "distance_to_the_next_valence_band_eV": 0.02}, "structure": {"cell": {"a": 11.438, "b": 5.717, "c": 13.856, "beta": 109.39}, "sites": [["C", "8f", 0.1525, 0.0801, 0.4837], ["C", "8f", 0.2243, 0.4489, 0.4322], ["H", "8f", 0.0491, 0.2159, 0.7243], ["H", "8f", 0.0866, 0.1767, 0.5102], ["H", "8f", 0.0825, 0.2378, 0.342], ["H", "8f", 0.1131, 0.0891, 0.9542], ["H", "8f", 0.1578, 0.457, 0.9589], ["H", "8f", 0.2233, 0.1232, 0.3639], ["H", "8f", 0.2365, 0.4608, 0.8669], ["O", "4e", 0, 0.891, 0.25], ["N", "8f", 0.168, 0.216, 0.3972], ["Br", "8f", 0.1154, 0.4273, 0.1577]], "relaxed_in": "r²SCAN+rVV10", "starting_structure": "a measured one from the Crystallography Open Database"}, "ground_state": {"method": "r²SCAN+rVV10", "program": "dft", "energy_above_hull_meV_per_atom": 101, "magnetic_order": "none"}, "notes_on_the_results": {"notes": ["The valence band comes within 0.02 eV of its top at Γ too."], "on_the_method": {"known_error": "We have no test on crystals of molecules or on bands as narrow as its holes', whose masses depend strongly on the functional, and whose real carriers often hop as small polarons."}}, "run_times": {"this_property": ["r²SCAN+rVV10 single point with band energies, 7 runs (46 atoms, 24 k-points): from 4 s (bands at 1 k-point) to 29 s (bands at 320 k-points) on 16 vCPUs (AMD EPYC), summing to 2.0 min.", "BoltzTraP2, band interpolation and Boltzmann transport (46 atoms, 10 bands, 675 irreducible k-points): 40 s on 4 vCPUs (AMD EPYC).", "Together these used 34 vCPU-minutes."]}}